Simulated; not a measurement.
{"formula": "CuMg14CoO16", "space_group": "Pmmm", "property": "band gap", "method": {"name": "HSE06, without phonons or spin–orbit coupling", "program": "dft", "known_error": "In our tests on 44 magnetic insulators of 3d metals, HSE06 missed the measured gap, mostly an edge of absorption, by 0.7 eV on average, and was usually too wide."}, "notes": ["HSE06 can hold up moments and open a false gap in a compound that is really a metal, as many with one d electron or a mixed valence are.", "Excitations within a partly filled d shell can absorb light far below this gap.", "The remaining notes are on the crystal's structure and ground state.", "r²SCAN binds monovalent Cu in oxides too weakly against divalent Cu and the metal, by about 0.1 eV for each Cu atom in our test against measurement. So it makes Cu₂O unstable against CuO and Cu, though the real one is stable.", "r²SCAN+U can choose the wrong magnetic order, or give one to a crystal that really has none.", "With a U, an order of the d orbitals can distort a crystal far more than it really does."], "caution": "The crystal's structure or ground state is in some doubt; see the notes after the results.", "structure": {"cell": {"a": 4.202, "b": 8.358, "c": 8.5}, "sites": [["Cu", "1a", 0, 0, 0], ["Mg", "1c", 0, 0, 0.5], ["Mg", "1e", 0, 0.5, 0], ["Mg", "2o", 0.5, 0.2477, 0], ["Mg", "2p", 0.5, 0.2498, 0.5], ["Mg", "2s", 0.5, 0, 0.2513], ["Mg", "2t", 0.5, 0.5, 0.2499], ["Mg", "4u", 0, 0.2479, 0.2511], ["Co", "1g", 0, 0.5, 0.5], ["O", "1b", 0.5, 0, 0], ["O", "1d", 0.5, 0, 0.5], ["O", "1f", 0.5, 0.5, 0], ["O", "1h", 0.5, 0.5, 0.5], ["O", "2m", 0, 0.2439, 0], ["O", "2n", 0, 0.2501, 0.5], ["O", "2q", 0, 0, 0.2606], ["O", "2r", 0, 0.5, 0.2437], ["O", "4v", 0.5, 0.2502, 0.2495]], "relaxed_in": "r²SCAN+U (U = 2.3 eV on Co)", "starting_structure": "a calculated one from the Materials Project"}, "values": {"band_gap_eV": 2.98, "gap_type": null, "least_direct_gap_eV": null, "sizes_of_the_largest_moments_within_atomic_spheres_μB": {"Co": 2.6, "Cu": 0.75}}, "ground_state": {"method": "r²SCAN+U", "program": "dft", "energy_above_hull_meV_per_atom": 17, "band_gap_eV": 0.53, "magnetic_order": "antiferromagnetic"}, "notes_on_the_results": {"notes": ["Whether the gap is direct is left open, since the calculated cell, of 64 atoms, is nearly 32 copies of a smaller one, whose bands it folds together.", "The remaining notes are on the crystal's structure and ground state.", "The crystal's relaxation began in space group P4/mmm with 32 atoms in the primitive cell, and didn't keep that symmetry.", "Against the structure on which the magnetic orders were first compared, the lowest one's relaxation strains the crystal by up to 1.0% and shifts atoms by up to 0.07 Å."]}, "run_times": {"this_property": ["HSE06 single point with band energies (64 atoms, 12 k-points, bands at 9 k-points, spin-polarised): 5.0 min on 32 vCPUs (AMD EPYC)."]}}